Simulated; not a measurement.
{"formula": "HfZr4C5", "space_group": "I4/mmm", "property": "electric field gradients and quadrupole couplings", "method": {"name": "r²SCAN", "program": "dft", "known_error": "In our tests on 74 crystals, 83 quadrupole couplings of various elements lay typically 10% from the measured ones, and within 25% four times in five, though small ones can be far off."}, "notes": ["The gradients are for atoms at rest. Vzz is the tensor's principal value of largest size. A coupling is the size of eQVzz/h, for the isotope's tabulated quadrupole moment Q (Stone, IAEA, INDC(NDS)-0833, 2021). A site's number counts its element's sites in the structure's order.", "Spin–orbit coupling is left out, which can move the gradients at and beside Hf. In our tests it moved some heavy elements' by next to nothing, and Bi's in Bi₂Se₃ by over half."], "caution": "Some of these results are doubtful; see the notes after them.", "structure": {"cell": {"a": 3.321, "c": 23.494}, "sites": [["Hf", "2a", 0, 0, 0], ["Zr", "4e", 0, 0, 0.1998], ["Zr", "4e", 0, 0, 0.4006], ["C", "2b", 0, 0, 0.5], ["C", "4e", 0, 0, 0.099], ["C", "4e", 0, 0, 0.3002]], "relaxed_in": "r²SCAN", "starting_structure": "a calculated one from the Alexandria database"}, "values": {"sites": {"Hf": {"Vzz_1e21_V_per_m2": -3.35, "asymmetry": 0.0, "Vzz_axis": "along c (towards a neighbouring C)", "isotope": "177Hf", "quadrupole_coupling_size_MHz": 273, "highest_NQR_line_MHz": 58.5}, "Zr1": {"Vzz_1e21_V_per_m2": 0.87, "asymmetry": 0.0, "isotope": "91Zr", "quadrupole_coupling_size_MHz": 3.72, "highest_NQR_line_MHz": 1.12}, "Zr2": {"Vzz_1e21_V_per_m2": -0.06, "asymmetry": 0.0, "isotope": "91Zr", "quadrupole_coupling_size_MHz": 0.266, "highest_NQR_line_MHz": 0.08}, "C1": {"Vzz_1e21_V_per_m2": -0.08, "asymmetry": 0.0}, "C2": {"Vzz_1e21_V_per_m2": -0.03}, "C3": {"Vzz_1e21_V_per_m2": 0.07, "asymmetry": 0.0}}}, "ground_state": {"method": "r²SCAN", "program": "dft", "energy_above_hull_meV_per_atom": 3, "magnetic_order": "none"}, "notes_on_the_results": {"notes": ["At Zr1, Zr2, C1, C2 and C3, a coarser mesh of k-points may change the gradient by up to a quarter, or by 0.04 × 10²¹ V/m² where it is small.", "At C2 the asymmetry comes out as 0.00. Only Vzz is given as a value, and it shows only that the gradient is near zero, since in a metal so small a one may be mostly the k-mesh's noise."]}, "run_times": {"this_property": ["r²SCAN single point with electric field gradients, 2 runs (10 atoms): 8 s (3,125 k-points) and 8 s (1,600 k-points) on 16 vCPUs (AMD EPYC)."]}}